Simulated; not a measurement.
{"defect": "a vacancy of O", "passivant": "NH", "place": "0.0 Å into the amorphous SiO₂ from interface 1, relaxed Si₀.₂₅Ge₀.₇₅(001) under SiO₂", "stack": "SiO₂ on relaxed Si₀.₂₅Ge₀.₇₅(001)", "series": ["the passivants of one O vacancy (at O143, a vacancy of O) in a stack of SiO₂ on relaxed Si₀.₂₅Ge₀.₇₅(001), by the passivant"], "model": "The clean cell has 212 atoms and is 11.2 × 11.2 Å in the plane. It repeats 18 Å of Si₀.₂₅Ge₀.₇₅ and 12 Å of amorphous SiO₂, with no vacuum. In the plane the Si₀.₂₅Ge₀.₇₅ has r²SCAN's lattice constant (a = 5.611 Å). The alloy is ordered, but its atoms that bond to the film's anions are all Si, and those that bear H are Ge. Its band edges are those of a 16-atom cell of another order, which in r²SCAN lay within 0.06 eV (about 10% of the gap) of the mean of six random 64-atom ones. The film is one small, fully bonded network of about 2.2 g/cm³, which stands in for the glass. The channel's atoms with one, two and three bonds to O number 5, 2 and 1 at interface 1, and 4, 3 and 2 at interface 2. The cell has the bonds of a model of SiO₂ on relaxed Si₀.₅Ge₀.₅(001). That is one of 48 networks that were annealed by switching bonds under a model of springs, with four H atoms on chosen sorts of site. The learned potential PET-MAD relaxed the lowest, and r²SCAN chose among eight for a low energy, a clean gap, a small field in the channel and a usual density. The cell was aged until 47 anneals and pushes with PET-MAD proposed nothing that r²SCAN put 0.01 eV lower. r²SCAN then relaxed its atoms and its period. A real interface has many local structures, and this is only one. The alloy's order has two planes of pure Ge and two of half Ge in turn, which a trend with depth will follow.", "method": "Plane-wave PAW DFT in our DFT code, with waves that fade out about a cutoff of 510 eV and end at 561, the one k-point (¼, ¼, ¼) and 0.01 eV of Gaussian smearing. The meta-GGA r²SCAN and the screened hybrid HSE06 each relaxed all the atoms, at a fixed lattice. The learned potential PET-MAD, which knows no charge, relaxed 48 starts of the bare defect and 80 with the passivant, and proposed their forms. Rough neutral single points, and then the relaxed states' orbitals, suggested which charges could be stable with the Fermi level between about -1.6 and 2.5 eV on HSE06's scale below. No charge past ±4 was tried, nor past ±2 in a cell that differs from the clean one only by an O atom or an added H. r²SCAN relaxed the likeliest forms, and any that were built by rule, with the charge +2, +1, 0, −1 or −2 when bare and 0, −1 or −2 with the passivant. In each charge that the bare defect or the passivated one held, it also relaxed any new form among the lowest two that another learned potential found from those forms and 32 or more distortions. For the bare and the passivated defect that search had two rounds, whose starts and forms are counted together, repeats included. The second had more and other distortions, and handed up to twice as many forms to r²SCAN. HSE06 relaxed the lowest of them, and further starts. Each charge's lowest state was then solved again with a free spin and a search for lower electronic states. A charge counts only if it stays at the defect, and its periodic images are removed by this study's own solution of Komsa and Pasquarello's model for layered dielectrics. The single points are only of the charges that HSE06 holds. So small a cell can't show a shallow level. A layer's band edges are calculated apart, in the same functional on a k-mesh, and lined up by the potential at its inner atoms. They are the bulk material's, and lack a thin layer's confinement, though a monolayer's are those of the lone sheet. A crystal's have r²SCAN's shift from spin–orbit coupling, which nothing else has, and a glass's lie in the tails of its bands. No energy has vibrations or temperature.", "known_errors": "Against 10 measured activation energies of H₂'s reaction with dangling bonds and of the H's loss, with zero-point terms, HSE06 was 0.35 eV off on average (16% of their size). That missed our marks, but beat predicting no change between like cases. The others' mean misses were: HISS 0.36 eV (17%), r²SCAN 0.39 eV (18%). At the Si and Ge of a channel, its barriers counted from H₂ in the gas were on average 0.33 eV too low (21%), and its energies to free an H atom 0.48 eV too high (18%). Some of the measured barriers count from H₂ dissolved in the oxide, which could move that first error by 0.1 eV (6%) either way. Those are all in Si, SiGe, SiC or SiO₂, and no other material's, passivant's or step's energy was checked. r²SCAN's anharmonic X–H stretches were on average 2.6% from 12 measured ones, some of them on free surfaces. That failed our check, as it did no better between like cases than predicting no change. Against 10 measured levels of dangling bonds at Si and SiC under SiO₂, HSE06 was 0.58 eV off on average (28% of the gap). That failed our check, as it did no better between like cases than predicting no change. On Si its +1/0 levels were on average 0.31 eV too low (28%), and its 0/−1 levels 0.13 eV too high (12%). On SiC those of a C adatom over a second-layer C, which may not be the measured centre, were 2.01 eV too high (62%). Against 46 measured levels of main-group defects in bulk crystals, placed in the middle of such stacks' channels, HSE06 gave a value for 43, and was 0.13 eV off on average (7% of the gap). That missed our marks, but beat predicting no change between like cases. Against 24 measured levels of transition metals placed likewise, HSE06 was 0.18 eV off on average (13% of the gap). That passed our check. Against 9 measured levels in insulators, which are less surely assigned, HSE06 gave a value for 7, and was 0.54 eV off on average (8% of the insulator's calculated gap), mostly too low. That missed our marks, but beat predicting no change between like cases. Against 36 measured valence offsets at insulators, HSE06 was 0.73 eV off on average (36% of their size), mostly too low. That missed our marks, but beat predicting no change between like cases. HSE06's isotropic hyperfine couplings were a median of 22% from 9 measured ones. That missed our marks, but beat predicting no change between like cases. This stack's HSE06 barrier for electrons from Si₀.₂₅Ge₀.₇₅ into amorphous SiO₂, as a mean over its interfaces, is 0.81 eV (26%) under one laboratory's measurement. A 4×4 k-mesh moved r²SCAN's formation energies of seven defects by up to 0.03 eV (about 1%) in a stack on Si that is 12 Å wide, and a Si vacancy's by 0.18 eV (about 5%) in one of 11 Å. The search for forms had one round unless the method says two, and it can miss a lower one, above all in a glass. After one round, a harder search put some charge over 0.1 eV lower in r²SCAN in 18 of 70 random defects, by 0.55 eV on average (19% of those formation energies) and up to 1.3. After two, a third round did so in 8 of 50 others, by 0.47 eV on average (23% of those formation energies) and up to 1.0. A state with fewer than two unpaired electrons had our DFT code's light search for lower electronic states, and its standard one lowered none of 180 such states. In 139 defects, VASP's r²SCAN levels on the same structures differed by 0.02 eV on average (0.8% of the first layer's HSE06 gap). In 73 cases drawn at random, a wider search from another seed found a passivated form over 0.1 eV lower in r²SCAN for 21, by up to 3.44 eV (74% of its binding energy). In 69 cases, VASP's r²SCAN binding energy on the same structures differed by 0.03 eV on average (0.5%).", "notes": ["In HSE06's charge −1 the group has come apart, as H214 has left it.", "In HSE06's charge −2 the group has come apart, as H214 has left it.", "At a level outside the gap of Si₀.₂₅Ge₀.₇₅, one of the two charges would in time give its carrier to those bands. It stays at the defect here, since this thin cell's gap is wider or its own atoms hold it.", "Bare: The defect may have further levels in its own layer's wider gap, since a charge whose orbital lies in the bands of Si₀.₂₅Ge₀.₇₅ can't be kept on it here.", "With the passivant: In HSE06's charge −1 and −2 the defect's rebonding has left Si90 short of a bond, about 5 Å away and 2.5 Å into the Si₀.₂₅Ge₀.₇₅ from interface 1, relaxed Si₀.₂₅Ge₀.₇₅(001) under SiO₂. In charge −1 an unpaired electron is centred there. A carrier on such an atom counts as staying at the defect, but the place given and the model of the images don't follow it there. ", "With the passivant: The defect may have further levels in its own layer's wider gap, since a charge whose orbital lies in the bands of Si₀.₂₅Ge₀.₇₅ can't be kept on it here."], "conventions": "Edges, levels and orbitals count from each functional's own valence edge of Si₀.₂₅Ge₀.₇₅, where that layer comes nearest to the bare defect. A built-in field makes that edge vary with depth, which moves any energy that changes the charge. A binding energy is what it takes to remove the passivant, and a reaction energy is negative where passivation gives energy off. An energy at an edge or at mid-gap has the Fermi level there in Si₀.₂₅Ge₀.₇₅, and each defect in its lowest held charge. Atoms keep their numbers in the clean stack, added ones follow those, and z runs across the layers. Each near atom is at its periodic image nearest the defect, so a bond may cross the cell's edge. An IAO charge is an atom's charge in our DFT code's intrinsic atomic orbitals.", "band_edges_eV": {"HSE06": {"Si₀.₂₅Ge₀.₇₅": {"valence": 0.0, "conduction": 0.83}, "amorphous SiO₂": {"valence": -4.35, "conduction": 3.12}}, "HISS": {"Si₀.₂₅Ge₀.₇₅": {"valence": 0.0, "conduction": 1.11}, "amorphous SiO₂": {"valence": -4.92, "conduction": 3.62}}, "TASK": {"Si₀.₂₅Ge₀.₇₅": {"valence": 0.0, "conduction": 0.82}, "amorphous SiO₂": {"valence": -4.1, "conduction": 4.4}}, "r²SCAN": {"Si₀.₂₅Ge₀.₇₅": {"valence": 0.0, "conduction": 0.48}, "amorphous SiO₂": {"valence": -3.72, "conduction": 2.64}}, "G₀W₀ from HSE06, in the bulk crystal, on HSE06's scale, with no like correction to the defect's levels": {"known_error": "G₀W₀'s edges aren't shown to be better than the hybrids'. It has no vertex terms or vibrations, its gap of Si is 1.41 eV, or 26% over the 1.12 measured at room temperature, and a start from r²SCAN made seven crystals' gaps 6 to 15% narrower.", "Si₀.₂₅Ge₀.₇₅": {"valence": -0.53, "conduction": 0.48}}}, "binding_energy_eV": {"against a free NH radical": {"with both in charge 0": {"HSE06": 5.15, "HISS": 5.26, "r²SCAN": 5.28}, "with both in charge −1": {"HSE06": 5.52, "HISS": 5.75, "r²SCAN": 5.81}, "with both in charge −2": {"HSE06": 6.18, "HISS": 6.43, "r²SCAN": 6.44}, "at the valence edge": {"HSE06": 5.15, "HISS": 5.26, "r²SCAN": 5.28}, "at mid-gap": {"HSE06": 5.15, "HISS": 5.26, "r²SCAN": 5.28}, "at the conduction edge": {"HSE06": 5.15, "HISS": 5.26, "r²SCAN": 5.28}}}, "reaction_energy_at_mid-gap_eV": {"exchanging atoms with N₂ molecules and H₂ molecules": {"HSE06": -1.68, "HISS": -1.95, "r²SCAN": -1.82}, "from NH₃, giving off H₂": {"HSE06": -0.57, "HISS": -0.73, "r²SCAN": -0.83}}, "effect on the gap of Si₀.₂₅Ge₀.₇₅": {"bare, it is neutral across the gap; with the passivant, it is neutral across the gap": ["HSE06", "HISS", "TASK", "r²SCAN"]}, "lowest_held_charges_as_the_Fermi_level_rises_through_that_gap": {"bare": {"HSE06": ["0"], "HISS": ["0"], "TASK": ["0"], "r²SCAN": ["0"]}, "passivated": {"HSE06": ["0"], "HISS": ["0"], "TASK": ["0"], "r²SCAN": ["0"]}}, "charge_transition_levels_eV": {"bare": {"0/−1, which are never the lowest together in HSE06": {"HSE06": 3.31, "HISS": 3.69, "TASK": 3.52, "r²SCAN": 3.03}, "0/−2": {"HSE06": 2.2, "HISS": 2.57, "TASK": 2.35, "r²SCAN": 1.94}, "−1/−2, which are never the lowest together in HSE06": {"HSE06": 1.09, "HISS": 1.46, "TASK": 1.18, "r²SCAN": 0.86}}, "passivated": {"0/−1, which are never the lowest together in HSE06": {"HSE06": 2.94, "HISS": 3.2, "TASK": 2.51, "r²SCAN": 2.5}, "0/−2": {"HSE06": 1.69, "HISS": 1.99, "TASK": 1.41, "r²SCAN": 1.36}, "−1/−2, which are never the lowest together in HSE06": {"HSE06": 0.43, "HISS": 0.78, "TASK": 0.32, "r²SCAN": 0.23}}}, "agreement_of_the_functionals": {"spread_of_the_binding_energy_at_mid-gap": "0.13 eV, or 3% of HSE06's binding energy", "all_give_the_reaction_with_the_elements_one_sign": true}, "bare_at_mid-gap_in_HSE06": [{"charge": "0", "net_spin_moment_mu_B": 0, "atoms": [{"atom": "Si105", "bonds_angstrom": {"O150": 1.641, "O209": 1.644, "Ge102": 2.418, "Si103": 2.432}, "bond_angles_degrees": [104.5, 105.2, 105.9, 108.1, 115.4, 116.9], "iao_charge": 1.05, "iao_charge_in_the_clean_stack": 1.49}, {"atom": "Si103", "bonds_angstrom": {"O201": 1.668, "Si96": 2.395, "Si105": 2.432, "Ge95": 2.502}, "bond_angles_degrees": [103.2, 104.1, 110.2, 110.6, 113.0, 115.4], "iao_charge": 0.52, "iao_charge_in_the_clean_stack": 1.08}], "distances_across_the_defect_angstrom": {"Si105–Si103": 2.43}, "new_bonds_angstrom": {"Si103–Si105": 2.43}, "largest_move_of_a_host_atom_angstrom": {"within 5 Å": 0.45, "beyond": 0.16}, "included_correction_for_periodic_images_eV": 0.0}], "passivated_in_HSE06": [{"charge": "0", "net_spin_moment_mu_B": 0, "atoms": [{"atom": "N213", "bonds_angstrom": {"H214": 1.018, "Si105": 1.694, "Si103": 1.712}, "bond_angles_degrees": [104.8, 108.0, 142.9], "iao_charge": -1.05}, {"atom": "H214", "bonds_angstrom": {"N213": 1.018}, "iao_charge": 0.31}], "new_bonds_angstrom": {"Si103–N213": 1.71, "Si105–N213": 1.69, "N213–H214": 1.02}, "largest_move_of_a_host_atom_angstrom": {"within 5 Å": 0.15, "beyond": 0.05}, "included_correction_for_periodic_images_eV": 0.0, "near_atoms_angstrom": {"N213": [0.36, -0.02, -0.36], "H214": [-0.36, 0.02, 0.36], "Si103": [-0.11, 1.15, -1.52], "Si105": [1.71, -0.8, 0.3], "O150": [1.08, -1.56, 1.61], "O201": [-0.69, 2.37, -0.54], "O186": [-0.03, 1.79, 2.02], "O193": [-1.49, -0.86, 2.09], "Si119": [-0.4, -2.07, 2.05], "O209": [2.81, 0.29, 0.83], "Si123": [-0.51, 2.95, 0.97], "Ge95": [-1.59, -0.31, -2.85], "O179": [-0.94, -3.12, 0.96], "Ge102": [2.73, -2.03, -1.5], "Si98": [-2.86, -1.96, -1.61], "Si114": [-2.86, -0.29, 2.74], "Si96": [1.37, 2.24, -3.02], "Si139": [-0.2, 1.77, 3.63], "O185": [-3.09, 1.25, 2.31]}}, {"charge": "−1", "net_spin_moment_mu_B": 1, "atoms": [{"atom": "N213", "bonds_angstrom": {"Si105": 1.627, "Si103": 1.63}, "bond_angles_degrees": [142.9], "iao_charge": -1.2}, {"atom": "H214", "bonds_angstrom": {"Si98": 1.477}, "iao_charge": -0.12}, {"atom": "Si90", "bonds_angstrom": {"Si97": 2.367, "Ge82": 2.383, "Ge81": 2.427}, "bond_angles_degrees": [95.6, 113.5, 126.3], "iao_charge": -0.03, "iao_charge_in_the_clean_stack": -0.08}, {"atom": "Si98", "bonds_angstrom": {"H214": 1.477, "O189": 1.684, "Si128": 2.383, "Ge95": 2.394}, "bond_angles_degrees": [96.9, 101.1, 104.5, 111.1, 117.5, 123.8], "iao_charge": 0.57, "iao_charge_in_the_clean_stack": 0.51}], "new_bonds_angstrom": {"Si98–H214": 1.48, "Si103–N213": 1.63, "Si105–N213": 1.63}, "broken_bonds_angstrom": {"Si90–Si98": 3.57}, "largest_move_of_a_host_atom_angstrom": {"within 5 Å": 1.03, "beyond": 0.18}, "hirshfeld_spins": {"Si90": 0.52}, "hyperfine_couplings_MHz": [{"atom": "Si90", "isotope": "Si-29", "isotropic": -234.3, "principal_values": [-366.8, -168.9, -167.1]}, {"atom": "Ge74", "isotope": "Ge-73", "isotropic": -23.8, "principal_values": [-28.2, -21.8, -21.3]}, {"atom": "Si97", "isotope": "Si-29", "isotropic": 12.9, "principal_values": [5.1, 16.2, 17.5]}, {"atom": "H214", "isotope": "H-1", "isotropic": 5.7, "principal_values": [4.8, 5.2, 7.2]}], "localised_orbitals": [{"eV": 1.01, "spin": "down", "filling": 0.0, "share_on_the_near_atoms": 0.6, "largest_shares": {"Si90": 0.36}}], "included_correction_for_periodic_images_eV": 0.07}, {"charge": "−2", "net_spin_moment_mu_B": 0, "atoms": [{"atom": "N213", "bonds_angstrom": {"Si105": 1.618, "Si103": 1.622}, "bond_angles_degrees": [145.5], "iao_charge": -1.19}, {"atom": "H214", "bonds_angstrom": {"Si98": 1.509}, "iao_charge": -0.17}, {"atom": "Si90", "bonds_angstrom": {"Si97": 2.405, "Ge82": 2.408, "Ge81": 2.449}, "bond_angles_degrees": [89.4, 106.4, 114.1], "iao_charge": -0.17, "iao_charge_in_the_clean_stack": -0.08}, {"atom": "Si98", "bonds_angstrom": {"H214": 1.509, "O189": 1.701, "Si128": 2.35, "Ge95": 2.408}, "bond_angles_degrees": [87.9, 92.9, 102.1, 111.3, 115.8, 131.6], "iao_charge": 0.5, "iao_charge_in_the_clean_stack": 0.51}], "new_bonds_angstrom": {"Si98–H214": 1.51, "Si103–N213": 1.62, "Si105–N213": 1.62}, "broken_bonds_angstrom": {"Si90–Si98": 2.8}, "largest_move_of_a_host_atom_angstrom": {"within 5 Å": 0.66, "beyond": 0.17}, "included_correction_for_periodic_images_eV": 0.16}], "hydrogen's_vibrations_in_r²SCAN": {"charge": "0", "stretches_with_only_that_bond's_atoms_moving_per_cm": [{"bond": "N213–H214", "length_angstrom": 1.02, "with_H": {"harmonic": 3426, "anharmonic_fundamental": 3268}, "with_D": {"harmonic": 2503, "anharmonic_fundamental": 2419}}]}, "higher_forms_with_the_passivant": {"charge 0": {"r²SCAN": [{"eV_higher": 2.84, "net_spin_moment_mu_B": 0, "new_bonds_angstrom": {"Si98–H214": 1.48, "Si103–N213": 1.63, "Si105–N213": 1.63}, "broken_bonds_angstrom": {"Si90–Si98": 3.83}}]}}, "run_times": ["r²SCAN relaxation in our DFT code, 17 runs (211 to 212 atoms): 55 to 1,708 s each on 16 vCPUs (AMD EPYC, AMD EPYC 9755, Intel Xeon).", "search of the defect's forms with the learned potential PET-MAD, 4 runs (211 to 213 atoms): 147 to 463 s each on 16 vCPUs (Intel Xeon).", "r²SCAN single point with a search for lower states in our DFT code, 4 runs (211 to 212 atoms): 140 to 353 s each on 16 vCPUs (AMD EPYC, Intel Xeon).", "r²SCAN rough single points on the proposed forms in our DFT code, 7 runs (211 to 213 atoms): 39 to 190 s each on 16 vCPUs (AMD EPYC, AMD EPYC 9755, AMD EPYC 9R45, Intel Xeon).", "relaxations with a learned potential, and not DFT, 10 runs (211 to 213 atoms): 5 to 26 s each on one shared H100.", "HSE06 relaxation in our DFT code, 3 runs (211 to 212 atoms): 328 to 1,423 s each on 16 vCPUs (AMD EPYC, Intel Xeon, Intel Xeon 6975P-C).", "HSE06 single point with a search for lower states in our DFT code (212 atoms): 38 s on one H200.", "HSE06 relaxation in our DFT code (211 atoms): 834 s on 32 vCPUs (Intel Xeon).", "HSE06 single point with a search for lower states in our DFT code, 3 runs (211 atoms): 679 to 1,230 s each on 32 vCPUs (AMD EPYC, Intel Xeon).", "HISS single point with a search for lower states in our DFT code, 3 runs (211 atoms): 710 to 1,388 s each on 32 vCPUs (AMD EPYC, Intel Xeon).", "HISS single point with a search for lower states in our DFT code, 4 runs (212 to 213 atoms): 54 to 64 s each on one H100.", "TASK single point with a search for lower states in our DFT code, 4 runs (211 to 212 atoms): 139 to 419 s each on 16 vCPUs (AMD EPYC, AMD EPYC 9755, Intel Xeon).", "r²SCAN relaxation in our DFT code, 16 runs (212 to 213 atoms): 11 to 19 s each on one H100.", "r²SCAN single point with a search for lower states in our DFT code, 3 runs (213 atoms): 14 to 18 s each on one H100.", "HSE06 relaxation in our DFT code, 3 runs (213 atoms): 20 to 28 s each on one H100.", "HSE06 single point with a search for lower states in our DFT code, 3 runs (213 atoms): 38 to 42 s each on one H100.", "TASK single point with a search for lower states in our DFT code, 3 runs (213 atoms): 15 to 20 s each on one H100.", "r²SCAN displacements of hydrogen in our DFT code (213 atoms): 420 s on 16 vCPUs (Intel Xeon 6975P-C)."]}